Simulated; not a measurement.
{"title": "On HfF₄(100), HI hands one I to one Hf atom, and leaves with one of the surface's halogen atoms", "sort": "barrier of a ligand exchange", "process": "A model of a step in thermal atomic layer etching. Materials and reagents are varied systematically, so this pair needn't be a known or workable etch.", "equation": "F* + HI → I* + HF", "notation": "A star marks what is bound to the surface. Each gas is the one written molecule, though some would condense or form dimers, as those of Al and Ga do strongly.", "surface": "HfF₄(100). The reacting atom is one of the top Hf atoms, chosen for its low coordination. It starts with 6 F as neighbours, of which 1 F is terminal. Only paths that hand the ligand to that atom were searched.", "series": [{"series": "On fluorides and fluorinated surfaces, HI hands one I to a metal atom, and leaves with one of the surface's halogen atoms", "what_changes": "the surface", "here": "HfF₄(100)"}, {"series": "On surfaces of HfF₄, HI hands one I to a metal atom, and leaves with one of the surface's halogen atoms", "what_changes": "the face or the site", "here": "HfF₄(100)"}, {"series": "On HfF₄(100), a reagent hands one I to one Hf atom, and leaves with one of the surface's halogen atoms", "what_changes": "the reagent", "here": "HI"}, {"series": "On HfF₄(100), HL hands one L to one Hf atom, and leaves with one of the surface's halogen atoms", "what_changes": "the ligand L", "here": "I"}], "method": {"slab": "The slab was cut from the crystal, at r²SCAN+rVV10's lattice, as a stoichiometric and nonpolar one whose ending the learned potential PET-MAD chose. Both its sides were relaxed in r²SCAN+rVV10 before its lowest atoms were held. For this record DFT relaxed all but the 54 held atoms of the slab's 160 (Hf₃₂F₁₂₈), in a periodic cell of 12.51 by 12.51 Å at 104° (1.52 nm²) that is 27.5 Å high.", "dft": "Plane-wave PAW DFT, with a cutoff of 570 eV (around which the plane waves fade out), the Γ point alone, Gaussian smearing of 0.02 eV and a dipole correction. Each gas is one molecule in a box, at the same cutoff. Structures were converged on r²SCAN+rVV10's own forces, to 0.03 eV/Å unless a doubt says otherwise, by our optimiser, in which a learned potential only chooses the next point. Each energy is then a single point with a search for lower electronic states, magnetic ones included. The values in HSE06-D3(BJ), rev-vdW-DF2, RPBE and ωB97M-V are such single points on r²SCAN+rVV10's structures, and not those methods' own minima or saddles. RPBE has no dispersion term, so can put a state that dispersion binds, as it does a large adsorbed molecule, far too high.", "search": "Paths were searched with the potential PET-MAD (PET-MAD-S 1.6, learned from r²SCAN without spin), with D3(BJ) added. From 15 choices of reacting atoms it relaxed 213 poses with the bonds half made, tried to climb from 36 of them to saddles, and drove the bonds from 20 other starts, and found 48 paths, repeats included. The choices were of these sorts: H goes to a terminal F of the same Hf atom; H goes to a terminal F that isn't bonded to that Hf atom; H goes to a bridging F of the same Hf atom; H goes to a bridging F that isn't bonded to that Hf atom. 3 of the lowest paths were then tried in DFT. The record gives one that runs downhill from the gas if there is one, and otherwise the lowest, preferring those without side reactions. Each saddle has a negative curvature in DFT, and was followed down on both sides. A lower path, or another reaction altogether, may exist. Any barrier between the gas and the path's start wasn't searched for in DFT. Where a path's products lie above its saddle, it was ranked mostly by their energy in the potential. The potential also searched for deeper bound states, from about 30 starts in which the ligand had already passed. In r²SCAN+rVV10, none had a rise to the products over 0.1 eV above the path's largest.", "zero_point_terms": "They are harmonic, from the vibrations of 9 atoms at and around the reacting bonds, with all the others held.", "warnings": "The optimiser's points go through the program's interface for dynamics, which can warn of a trajectory's energy whenever the search jumps to an unrelated structure. A real change of electronic state at a given structure shows against its single point, and is then listed as a doubt."}, "known_errors": ["This sort missed our check against the temperatures at which chlorosilanes begin to exchange Cl for F on fluoride powders, which tests only an order. Over 14 cases, the path's highest point over the free reagent in r²SCAN+rVV10 put 16 of 22 like pairs (73%) in the measured order, where the mark was 75% and chance gives 50%. No other reagent or sort of surface was tested. Si(CH₃)₄, which doesn't react, lay above SiCl₄ on 5 of the 5 fluorides that have both values, where the mark was 5 of 6. No single step's measured barrier was found.", "A search with twice the effort and another seed led DFT to a highest saddle or a product over 0.1 eV lower in 8 of 28 repeated cases (by up to 1.19 eV), and to another sort of outcome in 3. On bare oxides alone, it found a lower one in 4 of 7. A finer k-mesh changed 14 cases' energies by 0.003 eV on average (0.4% of their mean size), and by at most 0.01.", "Molecules and crystals passed our check of the changes between like cases, against measured or tabulated enthalpies, which include the vibrations that these energies lack. r²SCAN+rVV10's mean errors, with their shares of the enthalpies' mean size, were 0.17 eV (5%) for 19 sublimations of halides, 0.10 eV (9%) for 13 gaseous dimers and adducts, 0.31 eV (33%) for 9 gas reactions that each exchange two to four F for Cl (half of it from InF₃ alone) and 0.33 eV (35%) for 4 reactions that form gaseous acetylacetonates. In the first two groups its values mostly lie above the enthalpies. On r²SCAN+rVV10's structures the four shares were 4, 8, 50 and 52% in HSE06-D3(BJ); 11, 10, 39 and 46% in rev-vdW-DF2; 43, 42, 41 and 53% in RPBE; 4, 5, 35 and 24% in ωB97M-V.", "Energies are electronic ones, extrapolated to no smearing, with no zero-point, thermal or entropy terms and no spin–orbit coupling. They hold for this slab and coverage, and the slab's size wasn't varied for this case."], "doubts": ["Some of these results are doubtful; see the notes after them."], "reacting_bonds": {"site_and_mechanism": "H goes to a terminal F of the same Hf atom", "bonds_to_form": ["I162–Hf30", "H161–F148"], "bonds_to_break": ["H161–I162"], "bonds_free_to_break_or_stay": ["F148–Hf30"]}, "outcome": "One saddle was found on the path. The step's largest rise is from the path's start to the products apart.", "values": [{"quantity": "barrier", "definition": "The energy of the saddle less that of the path's start.", "eV": {"r²SCAN+rVV10": 0.7, "HSE06-D3(BJ)": 0.72, "rev-vdW-DF2": 0.64, "RPBE": 0.45, "ωB97M-V": 0.85}, "agreement": "The slab's 4 methods with dispersion span 0.21 eV, or 30% of r²SCAN+rVV10's value.", "zero_point_term_to_add_eV": {"r²SCAN+rVV10": -0.06}}, {"quantity": "saddle's energy from the gas", "definition": "The energy of the saddle less that of the reactants apart. It's negative where the saddle lies below the gas's level.", "eV": {"r²SCAN+rVV10": 0.03, "HSE06-D3(BJ)": 0.09, "rev-vdW-DF2": 0.16, "RPBE": 0.68, "ωB97M-V": 0.19}, "agreement": "The slab's 4 methods with dispersion agree on the sign, and span 0.16 eV.", "zero_point_term_to_add_eV": {"r²SCAN+rVV10": 0.0}}, {"quantity": "reverse barrier", "definition": "The energy of the saddle less that of the path's end.", "eV": {"r²SCAN+rVV10": 0.2, "HSE06-D3(BJ)": 0.26, "rev-vdW-DF2": 0.12, "RPBE": 0.07, "ωB97M-V": 0.3}, "agreement": "The slab's 4 methods with dispersion span 0.18 eV, or 90% of r²SCAN+rVV10's value.", "zero_point_term_to_add_eV": {"r²SCAN+rVV10": -0.13}}, {"quantity": "largest rise", "definition": "Each method's own largest rise from one state to a later one, between the reactants and the products, among the states that it calculated. In r²SCAN+rVV10 it's from the path's start to the products apart.", "eV": {"r²SCAN+rVV10": 1.06, "HSE06-D3(BJ)": 0.84, "rev-vdW-DF2": 0.9, "RPBE": 0.68, "ωB97M-V": 1.04}, "agreement": "The slab's 4 methods with dispersion span 0.22 eV, or 21% of r²SCAN+rVV10's value.", "zero_point_term_to_add_eV": {"r²SCAN+rVV10": 0.01}}, {"quantity": "adsorption energy", "definition": "The energy of the path's start less that of the reactants apart. It's negative where the gas binds, before it reacts. Only places near the reacting sites were searched.", "eV": {"r²SCAN+rVV10": -0.67, "HSE06-D3(BJ)": -0.62, "rev-vdW-DF2": -0.48, "RPBE": 0.23, "ωB97M-V": -0.66}, "agreement": "The slab's 4 methods with dispersion agree on the sign, and span 0.19 eV, or 28% of r²SCAN+rVV10's value. RPBE, without dispersion, has the opposite sign to r²SCAN+rVV10.", "zero_point_term_to_add_eV": {"r²SCAN+rVV10": 0.06}}, {"quantity": "reaction energy", "definition": "The energy of the products apart less that of the reactants apart. It's negative where the step releases energy. The surface after was relaxed from this path's end, and may not be in its lowest form.", "eV": {"r²SCAN+rVV10": 0.39, "HSE06-D3(BJ)": 0.22, "rev-vdW-DF2": 0.42, "RPBE": 0.6, "ωB97M-V": 0.38}, "agreement": "The slab's 4 methods with dispersion agree on the sign, and span 0.20 eV, or 51% of r²SCAN+rVV10's value. RPBE, without dispersion, has the same sign as r²SCAN+rVV10.", "zero_point_term_to_add_eV": {"r²SCAN+rVV10": 0.07}}, {"quantity": "reaction energy before anything leaves", "definition": "The energy of the path's end less that of the reactants apart.", "eV": {"r²SCAN+rVV10": -0.17, "HSE06-D3(BJ)": -0.17, "rev-vdW-DF2": 0.04, "RPBE": 0.61, "ωB97M-V": -0.11}, "agreement": "The slab's 4 methods with dispersion disagree on the sign, and span 0.21 eV, or 124% of r²SCAN+rVV10's value. RPBE, without dispersion, has the opposite sign to r²SCAN+rVV10.", "zero_point_term_to_add_eV": {"r²SCAN+rVV10": 0.13}}, {"quantity": "desorption energy of what leaves", "definition": "The energy of the products apart less that of the path's end. It includes the surface's relaxation afterwards, and no barrier to it was searched for.", "eV": {"r²SCAN+rVV10": 0.56, "HSE06-D3(BJ)": 0.39, "rev-vdW-DF2": 0.38, "RPBE": -0.01, "ωB97M-V": 0.49}, "agreement": "The slab's 4 methods with dispersion agree on the sign, and span 0.18 eV, or 32% of r²SCAN+rVV10's value.", "zero_point_term_to_add_eV": {"r²SCAN+rVV10": -0.06}}], "rate_constants": {"about": "log₁₀ of rates in s⁻¹ over one saddle at one site, by harmonic transition-state theory. Each takes its method's energies, and r²SCAN+rVV10's quantum vibrations of the atoms that the zero-point terms cover, with those under 50 cm⁻¹ raised to that. The spread is that of the methods with dispersion. It isn't the whole error, since tunnelling, other paths, anharmonic motion and the other atoms' entropy are left out. None is given where a barrier is too low for the theory, or from a molecule that the method binds by under 3kT. They haven't been checked against measurements, and aren't rates of growth or etching.", "tables": [{"of": "From the gas over the saddle. It's for a free site and an ideal gas at 1 Torr, and holds while adsorbed molecules mostly desorb again. None is given where they would mostly fill the site. The products lie above this saddle, so the whole step can be far slower.", "rates": [{"celsius": 150, "log10_per_second": {"r²SCAN+rVV10": 1.5, "HSE06-D3(BJ)": 0.7, "rev-vdW-DF2": -0.1, "RPBE": -6.3, "ωB97M-V": -0.5}, "spread_in_decades": 2.0}, {"celsius": 250, "log10_per_second": {"r²SCAN+rVV10": 1.6, "HSE06-D3(BJ)": 1.0, "rev-vdW-DF2": 0.3, "RPBE": -4.7, "ωB97M-V": 0.0}, "spread_in_decades": 1.6}, {"celsius": 350, "log10_per_second": {"r²SCAN+rVV10": 1.6, "HSE06-D3(BJ)": 1.2, "rev-vdW-DF2": 0.6, "RPBE": -3.6, "ωB97M-V": 0.3}, "spread_in_decades": 1.3}]}, {"of": "From the path's start over the saddle. The molecule can desorb instead, so this doesn't rank gases by how readily they react. The products lie above this saddle, so the whole step can be far slower.", "rates": [{"celsius": 150, "log10_per_second": {"r²SCAN+rVV10": 4.6, "HSE06-D3(BJ)": 4.4, "rev-vdW-DF2": 5.3, "RPBE": null, "ωB97M-V": 2.8}, "spread_in_decades": 2.5}, {"celsius": 250, "log10_per_second": {"r²SCAN+rVV10": 6.0, "HSE06-D3(BJ)": 5.9, "rev-vdW-DF2": 6.6, "RPBE": null, "ωB97M-V": 4.6}, "spread_in_decades": 2.0}, {"celsius": 350, "log10_per_second": {"r²SCAN+rVV10": 7.0, "HSE06-D3(BJ)": 6.9, "rev-vdW-DF2": 7.5, "RPBE": null, "ωB97M-V": 5.8}, "spread_in_decades": 1.7}]}, {"of": "Backwards from the path's end over the saddle. The molecule can desorb instead, so this doesn't rank gases by how readily they react.", "rates": [{"celsius": 150, "log10_per_second": {"r²SCAN+rVV10": 11.6, "HSE06-D3(BJ)": 11.0, "rev-vdW-DF2": null, "RPBE": null, "ωB97M-V": 10.5}}, {"celsius": 250, "log10_per_second": {"r²SCAN+rVV10": 11.9, "HSE06-D3(BJ)": 11.3, "rev-vdW-DF2": null, "RPBE": null, "ωB97M-V": 10.9}}, {"celsius": 350, "log10_per_second": {"r²SCAN+rVV10": 12.0, "HSE06-D3(BJ)": 11.6, "rev-vdW-DF2": null, "RPBE": null, "ωB97M-V": 11.2}}]}]}, "states": {"about": "All of these are r²SCAN+rVV10's, unless a key names another method. An atom's number is its place in the cell, and a bonded neighbour is any atom within about 1.3 times the sum of the covalent radii, which at a saddle can be a mere contact. Energies count from the surface before the step, with any arriving gas far away. An imaginary wavenumber is from DFT's curvature along a direction that the optimiser's model gave, so its size is a lower limit. Stiff vibrations are the harmonic ones above 1300 cm⁻¹, of the atoms around the reacting bonds alone. A slab's gap and edges are those of the whole thin slab at its k-points, surface states and underside included, so they aren't the material's own. Where a molecule has no bound empty level, its LUMO is a state of its box. The dipole is the whole cell's, and is positive where its positive end is on top.", "in_order": [{"state": "the surface before the step", "is": "a minimum", "lengths_Å": {"F148–Hf30": 1.87}, "bonded_neighbours_Å": {"Hf30": "F148 1.87, F128 2.01, F134 2.02, F117 2.02, F139 2.04, F109 2.11", "F148": "Hf30 1.87"}, "bader_charges_e": {"Hf30": 2.91, "F148": -0.66}, "gap_eV": {"r²SCAN+rVV10": 6.04, "HSE06-D3(BJ)": 7.61}, "band_edges_from_the_vacuum_eV": {"r²SCAN+rVV10": {"highest_filled": -10.82, "lowest_empty": -4.78}, "HSE06-D3(BJ)": {"highest_filled": -11.98, "lowest_empty": -4.38}}, "dipole_e_Å": 0.0}, {"state": "the arriving gas", "is": "a molecule of HI", "lengths_Å": {"H161–I162": 1.61}, "stiff_vibrations_per_cm": [2320], "bonded_neighbours_Å": {"H161": "I162 1.61", "I162": "H161 1.61"}, "bader_charges_e": {"H161": -0.06, "I162": 0.06}, "homo_lumo_gap_eV": {"r²SCAN+rVV10": 5.61, "HSE06-D3(BJ)": 6.19}}, {"state": "the path's start", "is": "a minimum", "energy_eV": -0.67, "lengths_Å": {"I162–Hf30": 3.2, "H161–F148": 3.94, "H161–I162": 1.62, "F148–Hf30": 1.87}, "stiff_vibrations_per_cm": [2260], "bonded_neighbours_Å": {"Hf30": "F148 1.87, F134 2.04, F128 2.05, F117 2.05, F139 2.07, F109 2.10, I162 3.20", "F148": "Hf30 1.87", "H161": "I162 1.62", "I162": "H161 1.62, Hf30 3.20"}, "bader_charges_e": {"Hf30": 2.88, "F148": -0.67, "H161": 0.01, "I162": 0.13, "sum over the atoms from the gas": 0.14}, "gap_eV": {"r²SCAN+rVV10": 4.12, "HSE06-D3(BJ)": 5.04}, "dipole_e_Å": 0.31}, {"state": "the saddle", "is": "a saddle", "energy_eV": 0.03, "lengths_Å": {"I162–Hf30": 3.01, "H161–F148": 1.32, "H161–I162": 1.78, "F148–Hf30": 2.04}, "angles_deg": {"H161–I162–Hf30": 55, "F148–Hf30–I162": 69, "I162–H161–F148": 144, "Hf30–F148–H161": 92}, "imaginary_wavenumber_per_cm": 483, "bonded_neighbours_Å": {"Hf30": "F134 2.02, F117 2.02, F128 2.03, F148 2.04, F139 2.06, F109 2.07, I162 3.01", "F148": "Hf30 2.04", "H161": "I162 1.78", "I162": "H161 1.78, Hf30 3.01"}, "bader_charges_e": {"Hf30": 2.87, "F148": -0.7, "H161": 0.35, "I162": -0.25}, "gap_eV": {"r²SCAN+rVV10": 3.62, "HSE06-D3(BJ)": 4.55}, "dipole_e_Å": 0.34}, {"state": "the path's end", "is": "a minimum", "energy_eV": -0.17, "lengths_Å": {"I162–Hf30": 2.82, "H161–F148": 0.97, "H161–I162": 2.32, "F148–Hf30": 2.29}, "stiff_vibrations_per_cm": [3094], "bonded_neighbours_Å": {"Hf30": "F134 2.01, F117 2.03, F128 2.03, F109 2.06, F139 2.07, F148 2.29, I162 2.82", "F148": "H161 0.97, Hf30 2.29", "H161": "F148 0.97", "I162": "Hf30 2.82"}, "bader_charges_e": {"Hf30": 2.8, "F148": -0.75, "H161": 0.71, "I162": -0.5}, "gap_eV": {"r²SCAN+rVV10": 3.2, "HSE06-D3(BJ)": 4.08}, "dipole_e_Å": 0.18}, {"state": "the surface after the step", "is": "a minimum", "lengths_Å": {"I162–Hf30": 2.68}, "bonded_neighbours_Å": {"Hf30": "F128 2.01, F134 2.02, F117 2.03, F139 2.04, F109 2.11, I162 2.68", "I162": "Hf30 2.68"}, "bader_charges_e": {"Hf30": 2.74, "I162": -0.46}, "gap_eV": {"r²SCAN+rVV10": 3.16, "HSE06-D3(BJ)": 4.03}, "band_edges_from_the_vacuum_eV": {"r²SCAN+rVV10": {"highest_filled": -7.81, "lowest_empty": -4.65}, "HSE06-D3(BJ)": {"highest_filled": -8.26, "lowest_empty": -4.24}}, "dipole_e_Å": 0.11}, {"state": "the leaving gas", "is": "a molecule of HF", "lengths_Å": {"H161–F148": 0.92}, "stiff_vibrations_per_cm": [4093], "bonded_neighbours_Å": {"F148": "H161 0.92", "H161": "F148 0.92"}, "bader_charges_e": {"F148": -0.72, "H161": 0.72}, "homo_lumo_gap_eV": {"r²SCAN+rVV10": 9.74, "HSE06-D3(BJ)": 10.74}}]}, "structures": {"about": "Positions in Å of the reacting groups and the atoms that hold them, with the vacuum along +z. The minima and saddles are r²SCAN+rVV10's. The slab is periodic in its plane, so two bonded atoms may be printed a cell apart.", "the path's start": "Hf30 4.23 6.52 17.86; F109 5.41 5.96 16.22; F117 3.87 4.52 18.11; F128 5.79 7.81 18.12; F134 3.56 8.30 17.09; F139 2.80 6.06 16.43; F148 3.21 6.86 19.40; H161 5.71 3.86 19.99; I162 6.44 5.31 19.83", "the saddle": "Hf30 4.16 6.52 17.84; F109 5.40 5.98 16.27; F117 4.01 4.52 18.11; F128 5.90 7.50 18.22; F134 3.71 8.36 17.14; F139 2.90 6.10 16.27; F148 2.31 6.72 18.68; H161 2.81 6.62 19.90; I162 4.31 6.48 20.85", "the path's end": "Hf30 4.18 6.53 17.85; F109 5.43 5.95 16.31; F117 3.97 4.52 18.09; F128 5.91 7.56 18.14; F134 3.60 8.35 17.25; F139 2.90 6.12 16.28; F148 2.01 6.60 18.57; H161 2.18 6.58 19.52; I162 4.20 6.63 20.66"}, "notes_on_the_results": {"doubts": ["DFT also converged a saddle 0.23 eV lower, on a proposed path that it didn't follow. That may belong to only a part of the step or lead to a poorer product, or the barrier may be that much lower."]}, "run_times": ["search for a molecule's low forms with the learned potential OrbMol-v2, 2 runs (2 atoms): 9 to 16 s each on 8 vCPUs (AMD EPYC).", "search for the step's paths with the learned potential PET-MAD and D3(BJ) (162 atoms): 5,323 s on 16 vCPUs (AMD EPYC).", "r²SCAN+rVV10 relaxation, with the learned potential PET-MAD choosing the steps, 12 runs (160 to 162 atoms): 63 to 247 s each on 16 vCPUs (AMD EPYC, Intel Xeon).", "r²SCAN+rVV10 single point, with a search for lower electronic states, 15 runs (160 to 162 atoms): 152 to 681 s each on 16 vCPUs (AMD EPYC, Intel Xeon).", "r²SCAN+rVV10 relaxation of a molecule in the DFT code, with the learned potential PET-MAD choosing the steps, 3 runs (2 atoms): 15 to 21 s each on 8 vCPUs (AMD EPYC, Intel Xeon).", "r²SCAN+rVV10 single point of a molecule in the DFT code, with a search for lower electronic states, 5 runs (2 atoms): 14 to 56 s each on 8 vCPUs (AMD EPYC, Intel Xeon).", "r²SCAN+rVV10 search for saddles and their ends in the DFT code, with the learned potential PET-MAD choosing the steps (162 atoms): 2,047 s on 16 vCPUs (Intel Xeon).", "rev-vdW-DF2 single point of a molecule in the DFT code, with a search for lower electronic states, 4 runs (2 atoms): 14 to 21 s each on 8 vCPUs (AMD EPYC).", "RPBE single point of a molecule in the DFT code, with a search for lower electronic states, 4 runs (2 atoms): 8 to 11 s each on 8 vCPUs (AMD EPYC).", "HSE06-D3(BJ) single point of a molecule in the DFT code, with a search for lower electronic states, 4 runs (2 atoms): 13 to 23 s each on 8 vCPUs (AMD EPYC, Intel Xeon).", "ωB97M-V single point of a molecule in the DFT code, with a search for lower electronic states, 4 runs (2 atoms): 36 to 90 s each on 8 vCPUs (AMD EPYC).", "rev-vdW-DF2 single point, with a search for lower electronic states, 3 runs (160 atoms): 76 to 116 s each on 16 vCPUs (AMD EPYC).", "RPBE single point, with a search for lower electronic states, 3 runs (160 atoms): 57 to 114 s each on 16 vCPUs (AMD EPYC, Intel Xeon).", "HSE06-D3(BJ) single point, with a search for lower electronic states, 3 runs (160 atoms): 21 to 29 s each on one H200.", "ωB97M-V single point, with a search for lower electronic states, 3 runs (160 atoms): 58 to 72 s each on one H200.", "rev-vdW-DF2 single points on 4 structures in the DFT code, with a search for lower electronic states (162 atoms): 674 s on 16 vCPUs (Intel Xeon).", "RPBE single points on 4 structures in the DFT code, with a search for lower electronic states (162 atoms): 587 s on 16 vCPUs (Intel Xeon).", "HSE06-D3(BJ) single points on 4 structures in the DFT code, with a search for lower electronic states (162 atoms): 2,925 s on 16 vCPUs (AMD EPYC).", "ωB97M-V single points on 4 structures in the DFT code, with a search for lower electronic states (162 atoms): 28,863 s on 16 vCPUs (Intel Xeon).", "r²SCAN+rVV10 force constants by finite differences in the DFT code, 5 runs (160 to 162 atoms): 564 to 2,006 s each on 16 vCPUs (AMD EPYC, Intel Xeon).", "r²SCAN+rVV10 force constants by finite differences in the DFT code, 2 runs (2 atoms): 35 to 41 s each on 8 vCPUs (AMD EPYC).", "search for bound states with the learned potential PET-MAD and D3(BJ) (162 atoms): 386 s on 16 vCPUs (Intel Xeon).", "search for low forms with the learned potential PET-MAD and D3(BJ) (160 atoms): 1,399 s on 16 vCPUs (Intel Xeon).", "r²SCAN+rVV10 relaxation of a molecule in the DFT code, with the learned potential OrbMol-v2 choosing the steps, 2 runs (2 atoms): 12 s each on 16 vCPUs (AMD EPYC)."]}